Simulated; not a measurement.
{"formula": "Nb3Al2C", "space_group": "P4_132", "property": "phonon-limited electrical resistivity", "method": {"name": "An attempt at harmonic phonons and their coupling to the electrons by linear response in r²SCAN, without spin–orbit coupling, and then at the Boltzmann equation, whose result our own script scales to the converged plasma energy", "program": "dft", "known_error": "In our tests, several metals that have been made had an imaginary phonon in PBEsol, and of the 48 that didn't, three had one in r²SCAN."}, "notes": ["The DFT code relaxed the crystal again in r²SCAN, where its volume is the same. Linear response gave its harmonic phonons and their coupling to the electrons, on a mesh that stands for a supercell 12 Å wide. The electrons' smearing of 0.4 eV, with which the phonons were calculated, can hide a weak charge-density wave. For the sums over the Fermi surface, the phonons and their coupling were interpolated onto a much denser mesh."], "caution": "Some of these results are doubtful; see the notes after them.", "structure": {"cell": {"a": 7.095}, "sites": [["Nb", "12d", 0.125, 0.2056, 0.4556], ["Al", "8c", 0.0708, 0.0708, 0.0708], ["C", "4a", 0.375, 0.375, 0.375]], "relaxed_in": "r²SCAN", "starting_structure": "a calculated one from the Materials Project"}, "values": {"resistivity_300K_microohm_cm": null}, "ground_state": {"method": "r²SCAN", "program": "dft", "energy_above_hull_meV_per_atom": 0, "magnetic_order": "none"}, "notes_on_the_results": {"notes": ["No value is given. Its phonons are real at the calculated wavevectors but come out imaginary between them, as they do in a crystal that is nearly unstable, or on a mesh that is too coarse. There were 2 runs, in which the phonons' mesh, the k-points and the Fermi surface's mesh stood for supercells of the following widths. At 12, 37 and 98 Å, some phonons came out imaginary between the calculated wavevectors, and λ was 0.26. At 14, 28 and 99 Å, the run couldn't be completed.", "The run's numbers follow all the same. They may be far off.", "By the Boltzmann equation, phonons give a perfect crystal 69.3 μΩ cm at 300 K.", "Carriers, in r²SCAN: a plasma energy of 2.09 eV, 0.29 states per eV per atom at the Fermi level, and a root mean square speed of 0.29 × 10⁶ m/s.", "Scattering: λ = 0.26, and λ_tr = 0.27 with each collision counted by how much it turns the current. Half of λ_tr comes from phonons under 23.9 meV. The lifetime, by Drude's formula, is 16.2 fs.", "In μΩ cm, the resistivity is 1207 λ_tr over the square of the plasma energy in eV, times 0.90 for how fully 300 K excites the phonons, and times 1.03 for the rest: the current favours the states that scatter least, and the bands change within kT of the Fermi level. With only the temperature and the phonons' excitation changed, as in Ziman's formula, it rises by 0.399% per K at 300 K, and falls to 7.3 μΩ cm at 77 K, where that formula errs high. Half of the resistivity at 77 K comes from phonons under 20.6 meV.", "The mean free path, weighted by the current, is 5.71 nm. A square wire 8 nm wide along an edge of the cubic cell would have 120 μΩ cm, if its walls scatter every electron diffusely. Wires in other directions may differ: in our two tests on cubic metals, they gave up to 7% more in NiAl, and about twice as much in ReO₃.", "By Drude's formula, the resistivity is scaled from the plasma energy on the Fermi surface's mesh to the converged one. The mean free path isn't scaled, and its change with the mesh isn't given. With an eighth of the points on the mesh for the Fermi surface, the resistivity comes out 5% lower, and the wire's differs by 16%. That is usually mostly the coarser mesh's own error, and no error bar. The density of states on the mesh for the Fermi surface is 8% below the converged one, so λ is probably about as much too low. The figure that is given for the states at the Fermi level is the converged one, and not the mesh's. These numbers are from the run at 12, 37 and 98 Å. At q = (0.5, 0, 0) and q = (0.5, 0.5, 0.5) in the reciprocal axes of the cell that is given, where a distortion would double the primitive cell, the phonons are merely interpolated, so an instability there could be missed. The usual correction of the interpolated phonons, from the Fermi surface's mesh, couldn't be had, so they are interpolated plainly, which can put λ a fifth or more off."]}, "run_times": {"this_property": ["r²SCAN single point, 2 runs (24 atoms): 10 s (32 k-points) and 29 s (256 k-points) on 4 vCPUs (AMD EPYC).", "r²SCAN relaxation (24 atoms, 108 k-points, 3 steps): 8 s on 16 vCPUs (AMD EPYC).", "r²SCAN DFPT electron–phonon coupling with its ground state, Boltzmann resistivity and Eliashberg equations (24 atoms, 108 k-points, 4-point q-mesh, 2,048-point fine k- and q-mesh): 3.3 h on 60 vCPUs (Intel Xeon).", "r²SCAN DFPT electron–phonon coupling with its ground state, Boltzmann resistivity and Eliashberg equations, unfinished (24 atoms, 4×4×4 k-mesh, 2×2×2 q-mesh): 20 h on 60 vCPUs (Intel Xeon).", "Together these used 1397 vCPU-hours."]}}